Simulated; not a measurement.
{"formula": "Co3Ir2Pt2", "space_group": "C2/m", "property": "orbital make-up of the electronic states", "method": {"name": "r²SCAN, with Löwdin's projections of the states", "program": "our DFT code", "known_error": "In our tests on 61 crystals, our DFT code and VASP agreed within 0.05 eV on a centre and 1 point on a share nine times in ten, but another choice of orbitals often changes a share by 10 to 60% of itself, and typically moves a centre by 0.1 eV, or by 0.3 for an early metal's d and 0.7 for a metal's p."}, "notes": ["Our DFT code projects the states on free atoms' orbitals, made orthogonal by Löwdin's method, and our own script averages over energy, so counts and shares are approximate.", "A shell's centre is the mean energy of the middle 80% of its filled states, over all its element's atoms, and its marks are the means around their 10% and 90% points. Its count includes its share of the bonds, so a formally empty shell has one too.", "Energies are from the Fermi level, and states are counted down to −12 eV. A shell may have gaps between its marks, so its centre is a mean and needn't be a level. Weight in a distant band can pull a mark far out, and the centre too.", "Densities of states are of both spins, and are converged to about 5%, except beside narrow peaks and in dips. Those at the Fermi level are averaged over about 0.1 eV, so beside a steep edge they take in its tail.", "The rest of the states lies in shells that aren't named, such as most elements' outer s, or in no orbital, as between the atoms. Most metals' empty p shells aren't projected on, so their neighbours' counts and shares take in part of that weight.", "These states are calculated without spin–orbit coupling, which would split Ir 5d and Pt 5d.", "The remaining notes are on the crystal's structure and ground state.", "r²SCAN puts the magnetic metals Cr, Fe and Co too low in energy beside many of their compounds, so one that has been made can seem unstable, most of all where that element is among its competing phases.", "r²SCAN can give a metal moments that are too large, or that the real one lacks, and can choose the wrong order."], "structure": {"cell": {"a": 8.374, "b": 3.811, "c": 5.911, "beta": 97.99}, "sites": [["Co", "2a", 0, 0, 0], ["Co", "4i", 0.4295, 0, 0.2945], ["Ir", "4i", 0.1387, 0, 0.4289], ["Pt", "4i", 0.2906, 0, 0.8617]], "relaxed_in": "r²SCAN", "starting_structure": "a calculated one from the Alexandria database"}, "values": {"filled_shells": {"Co 3d": {"electrons_per_atom": 7.6, "centre_eV": -2.78, "lower_mark_eV": -5.2, "upper_mark_eV": -0.7}, "Ir 5d": {"electrons_per_atom": 8.0, "centre_eV": -3.52, "lower_mark_eV": -6.3, "upper_mark_eV": -0.7}, "Pt 5d": {"electrons_per_atom": 9.0, "centre_eV": -3.92, "lower_mark_eV": -6.3, "upper_mark_eV": -1.2}}, "states_at_the_fermi_level_per_eV_per_atom": 0.86, "mean_states_per_eV_per_atom_in_ranges_from_the_fermi_level": {"−1.5 to 0 eV": 1.18, "−0.3 to 0 eV": 1.04, "0 to 0.3 eV": 0.82, "0 to 1.5 eV": 0.96}, "shares_at_the_fermi_level_percent": {"Co 3d": 50, "Ir 5d": 29, "Pt 5d": 14, "the rest": 7}, "states_at_the_fermi_level_per_eV_per_atom_of_its_element": {"Co 3d": 1.0, "Ir 5d": 0.89, "Pt 5d": 0.42}}, "ground_state": {"method": "r²SCAN", "program": "our DFT code", "energy_above_hull_meV_per_atom": 77, "magnetic_order": "ferromagnetic"}, "notes_on_the_results": {"notes": ["Within 1.5 eV of the Fermi level the density of states, per eV and atom and averaged over about 0.1 eV, is highest (1.40) at the lower end of that range. Within 1.5 eV of the Fermi level it is lowest (0.65) at the upper end of that range."]}, "run_times": {"this_property": ["Our DFT code, r²SCAN single point with density of states (7 atoms, 600 k-points, 3,971-point k-mesh for the density of states, spin-polarised): 3.6 min on 16 vCPUs (Intel Xeon)."]}}